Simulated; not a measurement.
{"formula": "ZnMnO2", "space_group": "Pna2_1", "property": "magnetocrystalline anisotropy and orbital moments", "method": {"name": "r²SCAN with spin–orbit coupling, in the projected form, by second variation, without the spins' canting", "program": "dft", "known_error": "On insulators with first-row d³ or high-spin d⁵ ions in our tests, it missed the measured anisotropy by up to 0.35 meV per magnetic atom. On eight of those in the DFT code, second variation missed by up to 0.13 meV, which was half of that crystal's measured value, and gave the wrong sign for one with a tiny anisotropy. r²SCAN has no unique form for spins that can tilt. On 60 random magnets with small cells, in the DFT code but with older PAW data and coarser k-meshes, the spin–orbit part in its multicollinear form, which we trust less, differed from the projected form's by a median of 21%, and had the other sign for 6."}, "notes": ["Spin–orbit coupling is added to the collinear state by second variation. In r²SCAN the spin moments within atomic spheres are Mn ±3.97 μB. This calculation leaves out the U, so its moments and gap differ from the ground state's. Without spin–orbit coupling, and on a rough k-mesh, the gap is about 0.8 eV.", "The anisotropy is for 0 K, and includes the dipolar energy.", "The remaining notes are on the crystal's structure and ground state.", "In our tests on oxides of divalent Mn or Ni, the gap in r²SCAN with a U was mostly too narrow, by up to 1.8 eV.", "r²SCAN+U can choose the wrong magnetic order, or give one to a crystal that really has none."], "caution": "Some of these results are doubtful; see the notes after them.", "values": {"anisotropy_constant_MJ_per_m3": 0.0051, "anisotropy_energy_meV_per_magnetic_atom": 0.0016, "easy_axis": "c", "hard_axis": "a", "direction_is_clear_of_the_known_error": false}, "structure": {"cell": {"a": 5.697, "b": 6.635, "c": 5.319}, "sites": [["Zn", "4a", 0.0792, 0.1253, 0], ["Mn", "4a", 0.0839, 0.6244, 0.0004], ["O", "4a", 0.0765, 0.1184, 0.6285], ["O", "4a", 0.0907, 0.6318, 0.613]], "relaxed_in": "r²SCAN+U (U = 1.7 eV on Mn)", "starting_structure": "a calculated one from the Alexandria database"}, "ground_state": {"method": "r²SCAN+U", "program": "dft", "energy_above_hull_meV_per_atom": 9, "magnetic_order": "antiferromagnetic"}, "notes_on_the_results": {"notes": ["In the calculated order, spins are opposed in all of the Mn–Mn pairs at 3.27 Å and in all at 3.30 Å. The real crystal's pattern can be another.", "The easiest direction comes out as c. Spins along b cost 0.0016 meV per magnetic atom more, and along a, the hardest, 0.0270. The barrier between the first two is K = 0.0051 MJ/m³, to within about 0.0013 from the k-points and their smearing. K is less than semilocal functionals usually miss by in an insulator, so which direction is easier isn't settled.", "In meV per magnetic atom, the energy along b less that along c is made of +0.0117 from spin–orbit coupling in second variation and −0.0101 from the dipolar fields between the atoms (without a sample's shape). Half the change in each element's spin–orbit energy is Zn −0.0014, Mn +0.0124, O +0.0007. That splits what two elements cause together equally between them, and would add up to the first part if second order were exact.", "Orbital moments projected on orthogonalised (Löwdin) atomic orbitals are all under 0.002 μB.", "The dipolar part is summed over the spin density of the run without spin–orbit coupling. It leaves out each atom's field on itself, taking an atom to be all the points that lie nearest to it. With touching spheres as the atoms, it would be −0.0082 meV per magnetic atom, in place of −0.0101.", "In its projected form, r²SCAN sees the spin density only along the direction that is being tested, so a tilt of the spins away from that direction has no exchange field. Symmetry lets the spins cant when they lie along some of these directions. The projected form leaves out the energy of that canting, which can exceed the whole anisotropy, and reverse its sign. Second variation in the multicollinear form, which includes canting but can also give an ion a false anisotropy, above all one of spin ½, would make the whole energy along b less that along c +0.0033 meV per magnetic atom, in place of +0.0016.", "The finest k-mesh has 720 points, with a smearing of 0.05 eV. The directions are compared by their free energies at that smearing. The PAW data and the cutoff, of 594 eV, are the defaults of the DFT code."]}, "run_times": {"this_property": ["r²SCAN single point, 2 runs (16 atoms, spin-polarised): 30 s (54 k-points) and 44 s (90 k-points) on 4 vCPUs (Intel Xeon).", "NumPy and SciPy, dipolar sum over the spin density: 13 s on 4 vCPUs (Intel Xeon).", "r²SCAN single point with force-theorem magnetic anisotropy, continued from the converged state, 2 runs (16 atoms, 90 k-points, 720-point k-mesh for the non-self-consistent bands, spin-polarised): 5.8 to 6.7 min each on 4 vCPUs (Intel Xeon).", "Together these used 56 vCPU-minutes."]}}